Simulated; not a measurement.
{"material": "amorphous SiO₂/largely crystalline HfO₂ with an oxide layer of 50% Ta and 50% W, at 3.6×10¹⁴ cations/cm²", "family": "thinner and thicker dipole layers between amorphous silica and largely crystalline hafnia", "design": {"dopant": "W", "codopant": "Ta", "share": 50, "cations": 4}, "added_cations_1e14_per_cm2": {"Ta": 1.81, "W": 1.81}, "method": "Learned potentials made this structure. NEP89 quenched the two films, and PET-MAD relaxed them, and then, with every mass set to 25 u, melted the middle of the stack at 5000 K, held it at 3200 K for 4.5 ps, cooled it to 1400 K in 9 ps and then to 100 K, and relaxed it. r²SCAN at 500 eV (PAW, Γ point, dipole correction) then relaxed it for up to 12 steps, towards 0.12 eV/Å. Atoms tagged 0 stayed where the potentials put them, and those tagged 2 moved as one body. The undoped stacks' and crystalline oxides' values were calculated beforehand in the DFT code, with the same PAW files. A threshold shift is the vacuum step of a blank, which is the same stack with a layer of HfO₂, less this stack's. The blank's layer has as many cations as this one. What HSE06 adds to the blank is taken from a blank with eight. No cell was tested for whether bonds still join the silica to the hafnia.", "check_against_measurements": "At this dose the method failed its check. With La, Al and Y, mean shifts from the blank were 0.165 V off, where predicting no shift gives 0.166, though the three came out in the measured order. From the stack with no layer, which wasn't the check's zero, they were 0.05 V off. The measured values were interpolated or scaled from other doses, and the other elements and quantities are unchecked at this one. Measured with Ta alone, in other stacks: about +0.1 V from a cap of unknown dose (Sato et al., VLSI Symposium 2008). No measured shift was compared for W.", "limits": "There is no silicon channel, gate metal or fixed charge, and the layer was put at the interface by hand. The potentials have no explicit long-range electrostatics. PET-MAD's energies favour large dipoles more than r²SCAN's do, so it probably exaggerates differences between layers. The slab's free faces can set its gap. The melt's height is fixed by an assumed volume for each oxide, which the added thickness mostly repeats.", "note": "This is one small glass. Its step scatters from glass to glass by 0.6 to 1.2 V, depending on the layer, so only the mean of many is a prediction. A state's shares are as the DFT code divides it among the atoms, and another division would give other shares.", "zero_of_the_shifts": "The blank only adds HfO₂ to HfO₂, which should shift nothing, yet its vacuum step lies 0.21 ± 0.05 V from that of the stack with no layer, for an unknown cause. So the zero of these shifts is unsure by about that much, and those from the blank were mostly more negative than the measured ones. This layer's mean shift is negative from the blank and positive from the stack with no layer, so the calculation doesn't show which way it moves a threshold.", "threshold_shift_of_all_cells_V": {"mean": -0.165, "standard_error": 0.078, "cells": 126, "mean_from_the_stack_with_no_layer": 0.047}, "r2SCAN": {"vacuum_step_hafnia_less_silica_eV": -1.317, "slab_gap_eV": 3.271, "highest_filled_state_shares": {"O": 0.95, "Si": 0.0, "Hf": 0.04, "W": 0.0, "Ta": 0.0}, "lowest_empty_state_shares": {"O": 0.38, "Si": 0.0, "Hf": 0.07, "W": 0.54, "Ta": 0.01}, "threshold_shift_V": 0.067, "largest_force_left_eV_per_angstrom": 0.119, "dopants": {"Ta": {"effective_coordination_number": 4.76, "oxygen_bond_angstrom": 1.924, "share_of_its_oxygens_on_Si": 0.0, "share_of_its_oxygens_on_Hf": 1.0}, "W": {"effective_coordination_number": 4.87, "oxygen_bond_angstrom": 1.837, "share_of_its_oxygens_on_Si": 0.0, "share_of_its_oxygens_on_Hf": 1.0}}, "Si_O_Si_bridges": 44, "oxygens_on_one_Si": 8, "O_O_bonds": 0}, "structure_from_the_learned_potentials": {"cell_angstrom": [10.5, 10.5, 28.0], "elements": "O O Si O O O O O O Si Si Si Si O O Si O Si O O O Si Si O O Si O O Si O O O O Si O Si Si O O Si O O O O O O O O Si O O O Si O O O O Si Si Si Si O Si Si O O O O O Si O O Hf O O Hf O Hf Hf O O O Hf Hf O O Hf O Hf O Hf O O O Hf O Hf O O O O O Hf O O O O O O O O O O O O O O O O Hf O O Hf Hf O O O Hf O O Hf Hf O O O Hf O O Hf Hf O Hf Hf Hf W O O O O O O O Ta W O Ta O O O", "tags": "110010010100100011101110111010101001111001101001011001010110000100111010212121212121211122222212111112212222111211112111111211222211222212212122111111111111111", "positions_angstrom": [[0.385, 2.517, 12.172], [4.24, 8.558, 9.689], [0.344, 5.976, 6.006], [9.718, 9.804, 5.194], [4.417, 1.758, 9.749], [4.152, 6.838, 7.693], [7.251, 0.693, 5.079], [9.614, 4.673, 10.915], [0.529, 8.757, 7.313], [6.698, 10.038, 11.148], [0.458, 9.596, 8.685], [3.5, 6.407, 6.266], [3.622, 6.802, 13.104], [6.832, 5.11, 6.556], [0.654, 3.058, 7.738], [5.507, 4.121, 6.424], [6.779, 10.319, 9.564], [9.529, 8.604, 10.948], [7.951, 5.572, 8.956], [6.113, 8.684, 7.698], [1.899, 2.135, 9.921], [5.167, 3.181, 9.463], [8.629, 5.848, 10.404], [4.323, 5.068, 5.809], [10.352, 8.682, 12.347], [9.907, 9.127, 13.871], [3.433, 5.206, 12.665], [5.189, 3.599, 7.932], [0.593, 2.074, 9.011], [5.562, 2.706, 5.552], [7.428, 6.237, 11.403], [8.28, 10.356, 7.282], [6.599, 0.976, 11.872], [6.818, 10.139, 7.965], [4.544, 0.043, 5.162], [3.15, 1.554, 10.754], [4.186, 3.952, 11.968], [5.736, 9.057, 11.97], [9.704, 9.58, 9.688], [5.759, 1.071, 5.716], [3.595, 9.379, 7.313], [3.011, 7.845, 11.937], [6.653, 2.99, 10.109], [9.48, 6.137, 6.936], [3.322, 2.553, 12.04], [8.721, 3.647, 7.286], [3.735, 7.748, 5.304], [1.641, 8.957, 9.699], [0.486, 8.895, 5.679], [9.754, 2.309, 9.884], [9.625, 7.126, 10.34], [1.92, 6.02, 6.484], [4.563, 8.34, 8.117], [8.297, 2.85, 12.151], [1.916, 9.595, 5.234], [4.39, 4.295, 10.376], [0.292, 7.362, 5.11], [2.98, 8.924, 10.672], [6.78, 2.58, 11.69], [8.717, 0.44, 5.81], [3.476, 9.358, 5.684], [0.119, 4.393, 5.527], [10.071, 3.192, 6.521], [9.667, 3.101, 11.303], [9.642, 1.796, 5.809], [0.574, 0.648, 8.309], [3.073, 10.49, 11.194], [10.354, 0.17, 14.05], [2.158, 2.187, 15.035], [8.234, 5.179, 7.423], [8.017, 9.021, 11.393], [5.866, 0.78, 7.312], [6.578, 5.944, 21.395], [6.659, 8.621, 18.717], [4.829, 7.058, 21.104], [4.871, 4.483, 18.801], [6.576, 4.571, 22.867], [6.727, 2.192, 16.522], [1.33, 3.281, 22.495], [6.494, 5.848, 19.29], [3.08, 4.572, 22.866], [4.352, 8.191, 17.791], [8.329, 8.531, 22.491], [7.257, 9.828, 15.501], [1.332, 9.786, 20.908], [3.085, 5.475, 19.314], [8.289, 4.839, 18.766], [6.528, 0.551, 19.366], [3.078, 5.944, 21.392], [3.078, 9.821, 22.867], [10.079, 0.698, 21.391], [10.079, 4.574, 22.868], [3.079, 2.131, 22.921], [6.579, 7.38, 22.92], [1.23, 9.666, 18.768], [1.33, 4.535, 20.911], [1.299, 4.589, 18.69], [10.009, 2.37, 15.899], [1.973, 5.363, 17.002], [6.284, 8.0, 15.839], [1.518, 8.062, 17.45], [8.327, 4.536, 20.912], [8.329, 3.28, 22.494], [10.412, 8.203, 15.093], [10.079, 2.132, 22.919], [3.078, 7.38, 22.917], [4.829, 1.809, 21.104], [10.079, 7.383, 22.919], [3.6, 0.332, 16.932], [8.133, 6.222, 14.044], [6.773, 3.553, 18.209], [8.327, 9.785, 20.907], [10.154, 0.606, 19.289], [10.062, 4.038, 13.969], [3.925, 2.883, 18.293], [3.019, 0.066, 19.314], [8.328, 7.06, 21.103], [10.022, 5.675, 16.209], [8.604, 9.239, 16.803], [6.929, 7.563, 12.755], [10.173, 5.786, 19.163], [9.912, 8.629, 18.805], [9.96, 7.65, 16.98], [6.578, 0.695, 21.394], [0.78, 0.321, 17.152], [6.107, 0.194, 16.94], [10.078, 9.824, 22.86], [1.33, 8.531, 22.491], [4.828, 9.782, 20.91], [1.33, 1.812, 21.104], [8.241, 10.018, 18.763], [0.454, 2.047, 14.081], [4.83, 4.533, 20.909], [6.58, 2.13, 22.92], [6.579, 9.822, 22.866], [4.829, 8.528, 22.493], [4.886, 2.609, 15.893], [8.328, 1.811, 21.103], [3.078, 0.695, 21.395], [3.048, 6.925, 16.604], [1.328, 7.06, 21.102], [4.868, 10.043, 18.549], [10.078, 5.946, 21.395], [4.83, 3.28, 22.493], [10.265, 1.814, 17.561], [4.858, 5.799, 17.165], [9.813, 3.395, 18.559], [7.732, 3.941, 15.766], [1.511, 2.709, 17.773], [8.223, 8.946, 13.908], [5.685, 3.482, 12.511], [5.218, 6.892, 13.302], [3.239, 2.065, 16.624], [8.952, 4.962, 14.97], [8.061, 6.502, 17.463], [6.203, 7.217, 17.516], [3.014, 7.04, 14.618], [7.478, 1.206, 14.992], [8.44, 1.299, 17.63]]}, "structure_after_r2SCAN": {"cell_angstrom": [10.5, 10.5, 28.0], "elements": "O O Si O O O O O O Si Si Si Si O O Si O Si O O O Si Si O O Si O O Si O O O O Si O Si Si O O Si O O O O O O O O Si O O O Si O O O O Si Si Si Si O Si Si O O O O O Si O O Hf O O Hf O Hf Hf O O O Hf Hf O O Hf O Hf O Hf O O O Hf O Hf O O O O O Hf O O O O O O O O O O O O O O O O Hf O O Hf Hf O O O Hf O O Hf Hf O O O Hf O O Hf Hf O Hf Hf Hf W O O O O O O O Ta W O Ta O O O", "tags": "110010010100100011101110111010101001111001101001011001010110000100111010212121212121211122222212111112212222111211112111111211222211222212212122111111111111111", "positions_angstrom": [[0.315, 2.761, 12.144], [4.236, 8.586, 9.676], [0.344, 5.976, 6.006], [9.718, 9.804, 5.194], [4.376, 1.795, 9.746], [4.152, 6.838, 7.693], [7.251, 0.693, 5.079], [9.444, 4.71, 10.798], [0.529, 8.757, 7.313], [6.576, 10.118, 11.109], [0.458, 9.596, 8.685], [3.5, 6.407, 6.266], [3.452, 6.858, 13.036], [6.832, 5.11, 6.556], [0.654, 3.058, 7.738], [5.507, 4.121, 6.424], [6.724, 10.416, 9.541], [9.405, 8.69, 10.962], [7.885, 5.681, 8.911], [6.113, 8.684, 7.698], [1.848, 2.165, 9.951], [5.127, 3.219, 9.471], [8.489, 5.937, 10.393], [4.323, 5.068, 5.809], [10.128, 8.932, 12.395], [9.543, 9.426, 13.859], [3.323, 5.239, 12.656], [5.189, 3.599, 7.932], [0.573, 2.074, 9.008], [5.562, 2.706, 5.552], [7.27, 6.289, 11.386], [8.28, 10.356, 7.282], [6.511, 1.035, 11.873], [6.818, 10.139, 7.965], [4.544, 0.043, 5.162], [3.115, 1.587, 10.758], [4.114, 3.997, 11.974], [5.564, 9.183, 11.925], [9.679, 9.586, 9.667], [5.759, 1.071, 5.716], [3.595, 9.379, 7.313], [2.898, 7.852, 11.831], [6.608, 3.056, 10.141], [9.48, 6.137, 6.936], [3.299, 2.572, 12.047], [8.721, 3.647, 7.286], [3.735, 7.748, 5.304], [1.63, 8.964, 9.665], [0.486, 8.895, 5.679], [9.711, 2.297, 9.855], [9.535, 7.177, 10.463], [1.92, 6.02, 6.484], [4.563, 8.34, 8.117], [8.264, 2.841, 12.144], [1.916, 9.595, 5.234], [4.329, 4.326, 10.376], [0.292, 7.362, 5.11], [2.957, 8.962, 10.628], [6.715, 2.637, 11.72], [8.717, 0.44, 5.81], [3.476, 9.358, 5.684], [0.119, 4.393, 5.527], [10.071, 3.192, 6.521], [9.575, 3.172, 11.212], [9.642, 1.796, 5.809], [0.574, 0.648, 8.309], [3.033, 10.517, 11.162], [9.905, 0.489, 14.04], [1.613, 2.659, 14.923], [8.234, 5.179, 7.423], [7.85, 9.042, 11.295], [5.866, 0.78, 7.312], [5.966, 6.562, 21.145], [6.069, 9.186, 18.52], [4.217, 7.676, 20.854], [4.291, 5.056, 18.563], [5.964, 5.189, 22.617], [6.188, 2.669, 16.247], [0.718, 3.898, 22.245], [5.899, 6.419, 19.048], [2.468, 5.189, 22.616], [3.791, 8.738, 17.574], [7.717, 9.149, 22.241], [6.749, 10.274, 15.21], [0.72, 10.404, 20.659], [2.487, 6.066, 19.046], [7.695, 5.4, 18.514], [5.923, 1.171, 19.112], [2.466, 6.562, 21.143], [2.466, 10.439, 22.617], [9.467, 1.316, 21.141], [9.467, 5.192, 22.618], [2.467, 2.748, 22.672], [5.967, 7.998, 22.67], [0.662, 10.218, 18.538], [0.718, 5.153, 20.662], [0.682, 5.216, 18.421], [9.446, 3.034, 15.768], [1.476, 5.847, 16.728], [5.704, 8.521, 15.595], [0.966, 8.542, 17.383], [7.715, 5.154, 20.662], [7.717, 3.898, 22.245], [10.006, 8.49, 15.094], [9.467, 2.75, 22.669], [2.466, 7.998, 22.668], [4.217, 2.427, 20.855], [9.467, 8.001, 22.669], [3.124, 0.851, 16.712], [7.968, 6.641, 14.068], [6.215, 4.162, 17.885], [7.715, 10.403, 20.657], [9.55, 1.2, 19.052], [9.75, 4.47, 13.787], [3.409, 3.401, 18.122], [2.423, 0.646, 19.065], [7.716, 7.678, 20.854], [9.447, 5.871, 16.38], [8.063, 9.737, 16.583], [6.726, 7.668, 12.692], [9.57, 6.461, 18.899], [9.31, 9.235, 18.631], [9.365, 8.071, 16.968], [5.966, 1.313, 21.145], [0.248, 0.944, 16.954], [5.653, 0.658, 16.725], [9.466, 10.442, 22.611], [0.718, 9.148, 22.241], [4.216, 10.4, 20.66], [0.718, 2.43, 20.854], [7.611, 10.602, 18.48], [-0.066, 2.405, 14.015], [4.218, 5.151, 20.66], [5.968, 2.748, 22.671], [5.967, 10.439, 22.616], [4.217, 9.146, 22.244], [4.327, 3.13, 15.676], [7.716, 2.429, 20.854], [2.466, 1.313, 21.146], [2.502, 7.428, 16.405], [0.716, 7.678, 20.853], [4.3, 10.599, 18.329], [9.466, 6.564, 21.146], [4.218, 3.897, 22.243], [9.722, 2.411, 17.444], [4.291, 6.352, 16.938], [9.255, 3.957, 18.475], [7.162, 4.323, 15.364], [0.955, 3.307, 17.62], [7.873, 9.268, 13.803], [5.627, 3.56, 12.524], [5.044, 6.963, 13.265], [2.724, 2.59, 16.466], [8.616, 5.234, 14.904], [7.461, 7.065, 17.236], [5.608, 7.793, 17.29], [2.723, 7.269, 14.444], [6.928, 1.659, 14.724], [7.885, 1.901, 17.391]]}, "run_times": ["melt and quench of 2 cells with the learned potential PET-MAD, 64 runs (159 atoms): 2,509 to 5,052 s each on 4 vCPUs (AMD EPYC, Intel Xeon).", "r²SCAN relaxation, 128 runs (159 atoms): 104 to 680 s each on 16 vCPUs (AMD EPYC, Intel Xeon).", "HSE06 single point, 4 runs (159 atoms): 399 to 726 s each on 16 vCPUs (AMD EPYC)."]}